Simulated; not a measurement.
{"formula": "Na2CO3", "space_group": "C2/m", "property": "surface energy and band edges", "of": {"face": "(1 0 1)", "termination": "NaCO2, with O at 0.24 Å beneath it as cut"}, "method": {"name": "r²SCAN on a slab, with HSE06 for the band edges that are marked so", "program": "dft", "known_error": "In our tests on ten faces, ionisation energies were on average 0.4 eV off in HSE06 and 0.8 in r²SCAN, and up to 1.1 and 1.7 too low (MgO), and seven faces' affinities 0.3 and 0.4 eV off on average, and up to 0.9 and 1.2; the surface energy is untested."}, "notes": ["The band edges are the crystal's own, and leave out the face's states in the gap.", "The cut breaks 25.9 Na–O (2.33 to 2.83 Å) bonds per nm², for the two new faces together.", "The slab is bare and stoichiometric. A learned potential (PET-OMat) chose its cut and starting positions, from which r²SCAN relaxed it, with its middle held. A reconstruction may have been missed.", "The remaining notes are on the crystal's structure and ground state.", "The gap in r²SCAN is typically 20 to 30% too narrow, by our tests."], "caution": "Some of these results are doubtful; see the notes after them.", "structure": {"cell": {"a": 8.813, "b": 5.276, "c": 5.949, "beta": 103.11}, "sites": [["Na", "2a", 0, 0, 0], ["Na", "2c", 0, 0, 0.5], ["Na", "4i", 0.3312, 0, 0.2603], ["C", "4i", 0.3361, 0, 0.7504], ["O", "4i", 0.2125, 0, 0.8312], ["O", "8j", 0.1017, 0.2892, 0.2914]], "relaxed_in": "r²SCAN", "starting_structure": "a calculated one from the Materials Project", "slab": {"atoms": 96, "thickness_A": 17.5, "surface_cell": {"a": 5.28, "b": 11.7, "gamma": 90.0}}}, "values": {"surface_energy_J_per_m2": 0.44, "ionisation_energy_eV": 4.95, "electron_affinity_eV": 0.11, "ionisation_energy_hse06_eV": 5.87, "electron_affinity_hse06_eV": -0.15, "gap_at_face_eV": 3.25, "filled_surface_states_above_valence_top_eV": 0.54, "empty_surface_states_below_conduction_bottom_eV": 1.06, "tensile_surface_stress_averaged_over_directions_N_per_m": 0.5, "outer_atoms_move_out_from_slab_middle_A": {"Na": -0.24, "C": -0.08, "O": -0.19}}, "ground_state": {"method": "r²SCAN", "program": "dft", "energy_above_hull_meV_per_atom": 0, "magnetic_order": "none"}, "notes_on_the_results": {"notes": ["Relaxed in a learned potential, the crystal itself gains a little by distorting, which may have lowered this surface energy by up to 0.03 J/m².", "The lowest of the face's empty states lies only 1.17 eV under the vacuum level, and so may reach well outside the face."]}, "run_times": {"this_property": ["The learned potential PET-OMat, first guess at the structure, which DFT may not use (12 atoms): 8 s on 4 vCPUs (Intel Xeon).", "The learned potential PET-OMat, screening and relaxations of candidate slabs, 3 runs (at most 128 atoms): from 3.5 min (1 face) to 16 min (13 faces) on 16 vCPUs, summing to 25 min.", "r²SCAN relaxation in a fixed cell, 2 runs (cell with vacuum): 41 s (48 atoms, 8 k-points, 6 steps) and 77 s (36 atoms, 12 k-points, 8 steps) on 4 vCPUs (Intel Xeon 6975P-C).", "r²SCAN relaxation in a fixed cell, 8 runs (cell with vacuum): from 31 s (48 atoms, 8 k-points, 7 steps) to 67 s (120 atoms, 6 k-points, 8 steps) on 16 vCPUs (AMD EPYC), summing to 5.4 min.", "r²SCAN single point, 5 runs: from 8 s (12 atoms, 88 k-points) to 64 s (48 atoms, 12 k-points, cell with vacuum) on 4 vCPUs, summing to 2.3 min.", "r²SCAN single point, 14 runs: from 7 s (24 atoms, 48 k-points) to 42 s (120 atoms, 8 k-points, cell with vacuum) on 16 vCPUs (AMD EPYC), summing to 4.8 min.", "r²SCAN single point with band energies, 5 runs (cell with vacuum): from 44 s (72 atoms, 12 k-points, bands at 22 k-points) to 90 s (60 atoms, 16 k-points, bands at 38 k-points) on 16 vCPUs (AMD EPYC), summing to 5.3 min.", "r²SCAN single point with band energies (12 atoms, 48 k-points, bands at 1 k-point): 6 s on 4 vCPUs (AMD EPYC).", "HSE06 single point with band energies (12 atoms, 48 k-points, bands at 1 k-point): 9 s on 16 vCPUs (AMD EPYC).", "HSE06 single point, 4 runs (cell with vacuum): from 32 s (36 atoms, 9 k-points) to 95 s (60 atoms, 6 k-points) on 16 vCPUs (AMD EPYC), summing to 4.2 min.", "Together these used 12 vCPU-hours.", "These runs were for 5 cuts of its faces together."]}}